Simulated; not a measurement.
{"formula": "Mg4NiRh5", "space_group": "P4/mmm", "property": "magnetic ground state among collinear orders", "method": {"name": "r²SCAN", "program": "dft", "known_error": "On metals of V to Ni other than oxides and halides in our tests, it told rightly whether a magnet has a net moment or is an antiferromagnet in 82 of 96, made strong magnets' net moments 14% too large on average, and gave moments to 13 of 22 that have no magnetic order. Its competing phases and elements may have used any of our builds. Put on one zero, their energies agreed within 0.13 meV per atom in nine of ten, but about one magnetic run in fifty ended in another state."}, "notes": ["The moments are spins alone, and a site's is that within a sphere whose radius is about 0.4 of its atom's shortest bond.", "A label such as Rh1 counts that element's sites, in the structure's order.", "Moments that are too large can reverse the polarisation's sign, as they do in iron.", "In our tests r²SCAN made most magnetic metals' net moments too large, a few by over half. A weak moment can be several times too large, and even a large one may not be real."], "caution": "Some of these results are doubtful; see the notes after them.", "structure": {"cell": {"a": 3.062, "c": 15.259}, "sites": [["Mg", "2g", 0, 0, 0.1945], ["Mg", "2g", 0, 0, 0.398], ["Ni", "1a", 0, 0, 0], ["Rh", "1d", 0.5, 0.5, 0.5], ["Rh", "2h", 0.5, 0.5, 0.0891], ["Rh", "2h", 0.5, 0.5, 0.2954]], "relaxed_in": "r²SCAN", "starting_structure": "a calculated one from the Alexandria database"}, "values": {"magnetic_order": "ferromagnetic", "kind_of_order_is_decided_in_this_method": false, "net_moment_μB_per_formula_unit": 2.44, "magnetisation_T": 0.2, "site_moments_μB": {"Ni": 1.19, "Rh1": -0.03, "Rh2": 0.66, "Rh3": 0.04}, "spin_polarisation_at_fermi_level_percent": -27, "list_of_orders": [{"order": "parallel spins", "energy_meV_per_magnetic_atom": 0}, {"order": "spins opposed in none of the Ni–Rh2 pairs at 2.56 Å, none of the Ni–Ni pairs at 3.07 Å and all of the Rh2–Rh2 pairs at 12.51 Å", "energy_meV_per_magnetic_atom": 1.2}, {"order": "spins opposed in half of the Ni–Ni pairs at 3.07 Å (no moment on Rh)", "energy_meV_per_magnetic_atom": 40}]}, "ground_state": {"method": "r²SCAN", "program": "dft", "energy_above_hull_meV_per_atom": 32}, "notes_on_the_results": {"notes": ["By their coarse meshes of k-points, the list's energies can be several meV off.", "The polarisation is averaged over about 0.1 eV, and is negative since it favours the minority spin.", "The magnetic order is undecided, since the lowest states are too close to rank with confidence. One of them has opposed spins and no net moment, and the values are for another.", "This is the lowest state found from 15 collinear starts. The list's distances and energies, per magnetic atom, are from rougher runs with fewer k-points, on the structure relaxed from parallel spins. With the two compared states relaxed and with the full k-points, the best other state lies 0.7 meV per magnetic atom higher. The list leaves out further states, from +41 up. The atoms that count as magnetic here are all of the Ni and 2/5 of the Rh."]}}